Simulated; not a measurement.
{"formula": "SrCo4O8", "space_group": "C2/m", "property": "altermagnetism and spin splitting", "method": {"name": "r²SCAN+U (U = 2.3 eV on Co)", "program": "dft", "known_error": "Its classing of a given order agreed with a second analysis for all 137 antiferromagnets in our tests, and r²SCAN overstated the largest splitting by 40% in the one metal that we set against photoemission (Yang et al., arXiv:2405.12575)."}, "notes": ["These values belong to the calculated collinear order, which may well not be the real one, and another order would have others.", "A mean splitting is over a k-mesh with points where symmetry allows no splitting, which in our tests made it typically 5% too low, and can hide most of a small one.", "The remaining notes are on the crystal's structure and ground state.", "In our tests on oxides, the gap in r²SCAN with a U missed measured ones by 0.5 eV on average, and was about as often too wide as too narrow.", "r²SCAN+U can choose the wrong magnetic order, or give one to a crystal that really has none.", "With a U, an order of the d orbitals can distort a crystal far more than it really does."], "structure": {"cell": {"a": 9.692, "b": 5.626, "c": 6.654, "beta": 117.9}, "sites": [["Sr", "2a", 0, 0, 0], ["Co", "2c", 0, 0, 0.5], ["Co", "2d", 0, 0.5, 0.5], ["Co", "4f", 0.25, 0.25, 0.5], ["O", "4i", 0.2214, 0, 0.662], ["O", "4i", 0.2776, 0, 0.3325], ["O", "8j", 0.0327, 0.25, 0.3344]], "relaxed_in": "r²SCAN+U (U = 2.3 eV on Co)", "starting_structure": "a calculated one, made by putting other elements into a structure from the Materials Project or the Crystallography Open Database and relaxing it with the learned potential PET-OMat"}, "values": {"is_altermagnet": true, "largest_spin_moment_within_a_sphere_μB": 1.03, "wave_type": "d", "mean_splitting_in_the_top_1_eV_of_filled_states_eV": 0.024, "mean_splitting_in_the_bottom_1_eV_of_empty_states_eV": 0.03, "largest_splitting_in_those_filled_states_eV": 0.135, "is_clearly_below_other_sorts_of_order": false, "best_other_order_less_best_altermagnet_meV_per_magnetic_atom": 0.0}, "ground_state": {"method": "r²SCAN+U", "program": "dft", "energy_above_hull_meV_per_atom": 29, "magnetic_order": "antiferromagnetic"}, "notes_on_the_results": {"notes": ["In the calculated order, spins are opposed in all of the Co3–Co3 pairs at 2.81 Å. An element's sites are numbered as they come in the structure. The real crystal's pattern can be another.", "It is an altermagnet, of d-wave type. No translation or inversion takes one spin's atoms to the other's, but a twofold rotation does. So the two spins' bands are split, with a sign that changes across two surfaces through Γ. Of the orders that were searched, the best that isn't an altermagnet lies within 0.5 meV per magnetic atom of it, which is too close to rank. That compares the best order of each sort on the structure and k-points of the search's rougher runs, and so leaves out what each gains by relaxing. An order that alternates from cell to cell is no altermagnet. For each of the 5 distinct ways to double the cell, the one that is most like this order was also run, with no atom moved from this order's own relaxed structure. The lowest of those, which alternates across the (001) planes, lies within 0.5 meV per magnetic atom of it, which is too close to rank. The energy that is given for the best other order counts the lowest of the doubled cells too.", "The splittings leave out spin–orbit coupling, and are between each band and the same band of the other spin at its k-point. The largest splitting found in the top 1 eV of the filled states is 0.14 eV, between −1.10 and −0.97 eV from the valence top, at a point near k = (0.8, 0.13, −0.4). Bands are paired in order of energy, which understates a splitting where they cross. Here k is in the reciprocal axes of the conventional cell.", "Its class and wave type belong to the distorted crystal, and can be others in space group R-3m, with which the relaxation began.", "The remaining notes are on the crystal's structure and ground state.", "The crystal's relaxation began in space group R-3m with 13 atoms in the primitive cell, and didn't keep that symmetry."]}, "run_times": {"this_property": ["r²SCAN+U single point, 6 runs (spin-polarised): from 19 s (13 atoms, 128 k-points) to 73 s (26 atoms, 64 k-points) on 16 vCPUs (AMD EPYC), summing to 4.6 min."]}}